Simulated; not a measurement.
{"formula": "Bi2Sn2O7", "space_group": "Fd-3m", "property": "point defect", "of": {"defect": "O vacancy", "site": ["O", "8a", 0.125, 0.125, 0.125]}, "method": {"name": "r²SCAN supercell at one k-point, searched from several starting structures in PBEsol, corrected for its size, and set against HSE06's band edges", "program": "VASP 6.6.1, with our DFT code for the band edges and the permittivity, and pydefect 0.10.1 for the correction", "known_error": "Seven anion vacancies' levels were 0.6 eV from measured ones on average; formation energies were 0.5 eV off for Schottky and Frenkel pairs, nearly all in halides, and a like calculation of neutral oxygen vacancies was 0.8 eV off."}, "notes": ["The band edges are HSE06's, by our DFT code, 3.8 eV apart. Aligned by the mean electrostatic potential, HSE06's valence-band top lies 0.56 eV below r²SCAN's, and its conduction-band bottom 0.13 eV above r²SCAN's, whose gap is 3.14 eV with the supercell's settings. These values leave out spin–orbit coupling, which narrows the ground state's gap by 0.45 eV. Unless it is said below, a deep level stays put while those edges move, so its depth changes by that edge's shift.", "An element's sites are numbered in the order in which the structure lists them.", "The remaining notes are on the crystal's structure and ground state.", "A real form can lie above another if it is made at high pressure or temperature. DFT can also misrank two forms, as r²SCAN puts rutile above anatase, and hcp Co above bcc.", "With spin–orbit coupling a gap in r²SCAN is usually too narrow, so it needn't be nearer the real one than the gap without."], "caution": "Some of these results are doubtful; see the notes after them.", "values": {"stable_charges": null, "transition_levels": null, "formation_energy_with_fermi_level_at_valence_band_top_eV": null, "formation_energy_with_fermi_level_in_mid_gap_eV": null}, "structure": {"origin_choice": 2, "cell": {"a": 10.625}, "sites": [["Bi", "16c", 0, 0, 0], ["Sn", "16d", 0.5, 0.5, 0.5], ["O", "8a", 0.125, 0.125, 0.125], ["O", "48f", 0.4191, 0.125, 0.125]], "relaxed_in": "r²SCAN", "starting_structure": "a calculated one from the Materials Project"}, "ground_state": {"method": "r²SCAN", "program": "our DFT code", "energy_above_hull_meV_per_atom": 22, "magnetic_order": "none"}, "notes_on_the_results": {"notes": ["By its imaginary polar vibration the perfect crystal would distort at 0 K, and these numbers are for the undistorted form.", "Charges from +2 to −4 were calculated, in a supercell of 88 atoms whose images lie 10.6 Å apart. There, at one mean-value k-point, away from Γ, VASP relaxed 39 defect structures with PBEsol, and then, with r²SCAN, the best at each charge that the defect held. A relaxation stops, often at its first step in the second functional, once it is predicted to gain under 4 meV more in the first or 8 meV in the second, and that gain is counted. One that runs out of steps may have up to 50 meV left. The size correction (after Kumagai and Oba) uses a static permittivity taken as over 200. In our DFT code's perturbation theory with r²SCAN a polar vibration is imaginary, at 46i cm⁻¹, so the crystal has no static permittivity of its own, and that vibration is taken as real and very soft. Each of two sites of O had its own search through the charges. The numbers here are for the site O1, on which the defect costs least in PBEsol at a charge of +2.", "The defect's levels aren't settled, since the perfect crystal itself gains by the distortion that the defect sets off.", "What follows is what came out all the same, and none of it is settled. Started from the distortion around one of the defect's states, the perfect supercell falls by 0.58 eV in PBEsol, and each state's energy may hold a gain of that kind. As the Fermi level rises through the gap, the defect's charge goes from +2 to 0, then −4. (+2/0) lies 2.98 eV above the valence-band top and 0.85 eV below the conduction-band bottom. It takes more than one electron at once, but there the charge +1 lies 0.03 eV higher, so near that a negative U isn't shown. (0/−4) lies 3.45 eV above the valence-band top and 0.38 eV below the conduction-band bottom. It takes more than one electron at once (negative U), and there the charge −1 lies 0.35 eV higher, −2 lies 0.33 eV higher and −3 lies 0.31 eV higher.", "At a charge of +2, its 4 nearest Bi (at first 2.30 Å away) move by under 0.05 Å on average. At a charge of 0, its 4 nearest Bi (at first 2.30 Å away) move about 0.05 Å inwards. At a charge of −4, its 4 nearest Bi (at first 2.30 Å away) move by 0.1 to 0.9 Å inwards.", "At a charge of −2 it can rearrange, but the best such structure that was found misses being stable by 0.33 eV where it comes nearest: its 4 nearest Bi (at first 2.30 Å away) move by up to 0.5 Å inwards.", "Formation energy, not settled: −2.08 eV with the Fermi level in mid-gap (−5.90 eV at the valence-band top and −1.45 eV at the conduction-band bottom), under the conditions of growth that favour the defect most, with a chemical potential, counted from the element at 0 K, of −2.17 eV for O, in equilibrium with elemental Bi and solid SnO₂ from the Materials Project. Under the conditions that favour it least, it costs 1.07 eV more. Where the energy is below zero, the defect would form until it had moved the Fermi level.", "At a charge of 0 the defect can capture a hole from the valence-band top, which frees 2.95 eV. Its luminescence isn't settled, since its levels aren't, so these numbers are only for information. The atoms then move, by 16.0 amu^½ Å in mass-weighted distance, and give 0.72 eV to phonons, so the emission peaks at 2.23 eV. Of that relaxation, 0.29 eV is the correction for the cell's size, mostly for the ions' polarisation beyond it. The motion and its forces are only those within the cell. By the forces that set off that motion, the phonons' mean energy is 44 meV, and so the Huang–Rhys factor is 16. That makes the band 0.42 eV wide at half its height in the cold, and 0.50 eV at 300 K. The two states' parabolas cross 1.7 eV up, which is the classical barrier to capture without light. Any error in HSE06's gap passes into these energies. This capture is at the level (+1/0), 2.95 eV above the valence-band top and 0.87 eV below the conduction-band bottom. That isn't among the levels above, since the state at a charge of +1 misses being stable by 0.03 eV where it comes nearest. In that state, with one unpaired electron and 76% of the atoms' spin on four Bi and four O, its 4 nearest Bi (at first 2.30 Å away) move by under 0.05 Å on average.", "At a charge of −4 the defect has more electrons than its kind usually holds. The extra electrons may be trapped on the host's atoms beside it, and no run shows whether they would be lower if trapped far away.", "The levels on the other site are only for information, and are from r²SCAN's energies, counted from HSE06's valence-band top. On O2 it costs 1.90 eV more in mid-gap, and has (+2/0) at 2.39 eV; (0/−2) at 3.71 eV, though that isn't settled. On O2 the levels aren't settled, since the perfect crystal itself gains by the distortion that the defect sets off. So a lower state on another site may have been missed.", "The remaining notes are on the crystal's structure and ground state.", "The crystal lies 22 meV per atom above another structure of this formula, one from OQMD in space group Cc.", "Without spin–orbit coupling, a wide gap in r²SCAN of an oxide of Bi is typically within about 10% of the measured edge of absorption."]}, "run_times": {"this_property": ["Our DFT code, HSE06 single point with band energies (22 atoms, 16 k-points, bands at 3 k-points): 45 s on 16 vCPUs (AMD EPYC).", "Our DFT code, r²SCAN single point with band energies (22 atoms, 4×4×4 k-mesh, bands at 4 k-points): 11 s on 4 vCPUs (Intel Xeon 6975P-C).", "Our DFT code, r²SCAN DFPT Γ-point phonons, permittivity and Born charges with their ground state (22 atoms, 3×3×3 k-mesh, further k-points of its own for the field's response): 3.9 min on 4 vCPUs (Intel Xeon Platinum 8375C).", "pydefect, finite-size charge corrections, 48 runs: 2 to 3 s each on 4 vCPUs, summing to 1.7 min.", "Its runs, timed or not, include those on the perfect crystal, and any on an element, but not those behind its hull of competing phases."]}}